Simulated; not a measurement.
{"material": "amorphous Al₀.₆Y₀.₄O₁.₅ on GaN", "family": "amorphous insulators on GaN and silicon carbide", "design": {"channel": "GaN", "host": "Al", "guest": "Y", "share": 0.4, "nitrogen": 0}, "what": "one periodic stack of amorphous Al₀.₆Y₀.₄O₁.₅ and GaN(0001), with two interfaces", "formula": "Al29Ga120Y19H18N120O81", "method": "Quenched from the melt with the learned potential PET-MAD, and partly relaxed in r²SCAN with the channel's inner planes held. The barriers use this stack's line-up, HSE06 edges for the channel, and dielectric-dependent PBE0 edges for the vibrating glass. The channel is two mirrored halves, whose backs are capped with hydrogen and face each other across a gap.", "check_against_measurements": {"summary": "Barriers for holes were compared with 18 photoemission values from three groups, mostly of simple oxides on GaN. A change of insulator within one group's values was 0.63 eV off, against 1.03 eV for predicting no change, but among the metal oxides alone it was hardly better than predicting no change. Barriers for electrons failed the same check (1.6 eV off, no better than no change), and oxynitrides, the interface's own dipole and the other properties are unchecked.", "properties": {"barrier for holes": {"bar": "missed, with an error in a change of 0.63 eV, where 0.5 was allowed and predicting no change gives 1.03", "least_change_taken_as_resolved": "0.65 eV"}}, "failed": {"barrier for electrons": "an error in a change of 1.63 eV, against a bar of 0.50 and 1.60 for predicting no change"}}, "known_limit": "Against 12 measured cases on GaN and SiC, ten of this method's conduction edges were within about 0.8 eV, as often high as low. MgO's was about 3 eV too low, and that of an oxide of Al and Ti 1.5 eV too high. So a change in the barrier for electrons between insulators was no better than predicting none.", "caveats": ["By our own rule, a cell is partly crystallised if its cations' strongest Bragg peak is over half a perfect crystal's. Glassy ones have 0.15 to 0.4 of it, and some lie between.", "The hybrid's gaps of these glasses can miss those of real films by about 2 eV either way. Silica's is 9.9 eV against a measured 8.9 (Afanas'ev and Stesmans, 2000), and MgO's barriers on GaN are 2.3 eV for holes and 0.1 for electrons, against a measured 1.2 and 2.8 (Supardan and colleagues, 2019)."], "against_photoemission": "This very pair wasn't compared. In the check's Al₂O₃ on GaN, the insulator's conduction edge over the channel's valence edge is 0.13 eV above the median of 3 series of measurements (whose values span 0.8 eV), and the barrier for holes is within 0.1 eV of the median of 2 series of measurements (whose values span 0.8 eV). In the check's Al₀.₆₄Ti₀.₃₆O₁.₆₈ on GaN, the insulator's conduction edge over the channel's valence edge is 1.55 eV above one group's measured value, and the barrier for holes is 0.66 eV above one group's measured value. This design may miss by another amount.", "quench_ps": 13.8, "partly_crystallised": false, "strongest_bragg_peak_of_the_cations": 0.208, "barriers_ev": {"electrons": 2.479, "holes": 1.002}, "r2scan_gap_at_one_k_point_ev": 1.806, "largest_force_left_ev_angstrom": 0.063, "structure_from_learned_potential": {"lattice_angstrom": [[9.567, 5.524, 0.0], [-9.567, 5.524, 0.0], [0.0, 0.0, 46.485]], "sites_fractional": [["Ga", 0.0016, 0.5018, 0.6], ["Ga", 0.1672, 0.8358, 0.6036], ["Ga", 0.993, 0.9913, 0.6054], ["Ga", 0.1585, 0.3315, 0.603], ["Ga", 0.3345, 0.6661, 0.6049], ["Ga", 0.3267, 0.1666, 0.6048], ["Ga", 0.4918, 0.4958, 0.6058], ["Ga", 0.6618, 0.8326, 0.6022], ["Ga", 0.4974, 0.0038, 0.6036], ["Ga", 0.6663, 0.3324, 0.6043], ["Ga", 0.8277, 0.6638, 0.6041], ["Ga", 0.8328, 0.1637, 0.5991], ["N", 0.1721, 0.6716, 0.5895], ["N", 0.3313, 0.004, 0.5901], ["N", 0.1578, 0.1619, 0.5905], ["N", 0.3299, 0.4981, 0.5903], ["N", 0.4974, 0.8365, 0.5899], ["N", 0.497, 0.3331, 0.5915], ["N", 0.6586, 0.6619, 0.5912], ["N", 0.8307, 0.9932, 0.5887], ["N", 0.6647, 0.1665, 0.5893], ["N", 0.8298, 0.4993, 0.5897], ["N", 0.9966, 0.8279, 0.5899], ["N", 0.9974, 0.3329, 0.5877], ["Ga", 0.1687, 0.6684, 0.5476], ["Ga", 0.333, 0.0007, 0.5479], ["Ga", 0.1651, 0.1655, 0.5483], ["Ga", 0.3333, 0.5001, 0.5481], ["Ga", 0.4994, 0.8338, 0.5478], ["Ga", 0.4994, 0.3334, 0.5486], ["Ga", 0.6653, 0.6654, 0.5482], ["Ga", 0.8338, 0.9983, 0.5471], ["Ga", 0.6657, 0.1667, 0.5474], ["Ga", 0.8323, 0.4999, 0.5477], ["Ga", 0.9997, 0.8327, 0.548], ["Ga", 0.0006, 0.3335, 0.5464], ["N", 0.0, 0.5, 0.5339], ["N", 0.1667, 0.8333, 0.5339], ["N", 0.0, 0.0, 0.5339], ["N", 0.1667, 0.3333, 0.5339], ["N", 0.3333, 0.6667, 0.5339], ["N", 0.3333, 0.1667, 0.5339], ["N", 0.5, 0.5, 0.5339], ["N", 0.6667, 0.8333, 0.5339], ["N", 0.5, 0.0, 0.5339], ["N", 0.6667, 0.3333, 0.5339], ["N", 0.8333, 0.6667, 0.5339], ["N", 0.8333, 0.1667, 0.5339], ["Ga", 0.0, 0.5, 0.4918], ["Ga", 0.1667, 0.8333, 0.4918], ["Ga", 0.0, 0.0, 0.4918], ["Ga", 0.1667, 0.3333, 0.4918], ["Ga", 0.3333, 0.6667, 0.4918], ["Ga", 0.3333, 0.1667, 0.4918], ["Ga", 0.5, 0.5, 0.4918], ["Ga", 0.6667, 0.8333, 0.4918], ["Ga", 0.5, 0.0, 0.4918], ["Ga", 0.6667, 0.3333, 0.4918], ["Ga", 0.8333, 0.6667, 0.4918], ["Ga", 0.8333, 0.1667, 0.4918], ["N", 0.1667, 0.6667, 0.4781], ["N", 0.3333, 1.0, 0.4781], ["N", 0.1667, 0.1667, 0.4781], ["N", 0.3333, 0.5, 0.4781], ["N", 0.5, 0.8333, 0.4781], ["N", 0.5, 0.3333, 0.4781], ["N", 0.6667, 0.6667, 0.4781], ["N", 0.8333, 1.0, 0.4781], ["N", 0.6667, 0.1667, 0.4781], ["N", 0.8333, 0.5, 0.4781], ["N", 0.0, 0.8333, 0.4781], ["N", 1.0, 0.3333, 0.4781], ["Ga", 0.1667, 0.6667, 0.436], ["Ga", 0.3333, 1.0, 0.436], ["Ga", 0.1667, 0.1667, 0.436], ["Ga", 0.3333, 0.5, 0.436], ["Ga", 0.5, 0.8333, 0.436], ["Ga", 0.5, 0.3333, 0.436], ["Ga", 0.6667, 0.6667, 0.436], ["Ga", 0.8333, 1.0, 0.436], ["Ga", 0.6667, 0.1667, 0.436], ["Ga", 0.8333, 0.5, 0.436], ["Ga", 0.0, 0.8333, 0.436], ["Ga", 1.0, 0.3333, 0.436], ["N", 0.0, 0.5, 0.4222], ["N", 0.1667, 0.8333, 0.4222], ["N", 0.0, 0.0, 0.4222], ["N", 0.1667, 0.3333, 0.4222], ["N", 0.3333, 0.6667, 0.4222], ["N", 0.3333, 0.1667, 0.4222], ["N", 0.5, 0.5, 0.4222], ["N", 0.6667, 0.8333, 0.4222], ["N", 0.5, 0.0, 0.4222], ["N", 0.6667, 0.3333, 0.4222], ["N", 0.8333, 0.6667, 0.4222], ["N", 0.8333, 0.1667, 0.4222], ["Ga", 0.0, 0.5, 0.3801], ["Ga", 0.1667, 0.8333, 0.3801], ["Ga", 0.0, 0.0, 0.3801], ["Ga", 0.1667, 0.3333, 0.3801], ["Ga", 0.3333, 0.6667, 0.3801], ["Ga", 0.3333, 0.1667, 0.3801], ["Ga", 0.5, 0.5, 0.3801], ["Ga", 0.6667, 0.8333, 0.3801], ["Ga", 0.5, 0.0, 0.3801], ["Ga", 0.6667, 0.3333, 0.3801], ["Ga", 0.8333, 0.6667, 0.3801], ["Ga", 0.8333, 0.1667, 0.3801], ["N", 0.1667, 0.6667, 0.3663], ["N", 0.3333, 1.0, 0.3663], ["N", 0.1667, 0.1667, 0.3663], ["N", 0.3333, 0.5, 0.3663], ["N", 0.5, 0.8333, 0.3663], ["N", 0.5, 0.3333, 0.3663], ["N", 0.6667, 0.6667, 0.3663], ["N", 0.8333, 1.0, 0.3663], ["N", 0.6667, 0.1667, 0.3663], ["N", 0.8333, 0.5, 0.3663], ["N", 0.0, 0.8333, 0.3663], ["N", 1.0, 0.3333, 0.3663], ["H", 0.3333, 1.0, 0.3444], ["H", 0.1667, 0.1667, 0.3444], ["H", 0.3333, 0.5, 0.3444], ["H", 0.5, 0.8333, 0.3444], ["H", 0.6667, 0.6667, 0.3444], ["H", 0.6667, 0.1667, 0.3444], ["H", 0.8333, 0.5, 0.3444], ["H", 0.0, 0.8333, 0.3444], ["H", 1.0, 0.3333, 0.3444], ["Ga", 0.9993, 0.4964, 0.0034], ["Ga", 0.1903, 0.8393, 0.0004], ["Ga", 0.0066, 0.0023, 0.0058], ["Ga", 0.1733, 0.3406, 0.9984], ["Ga", 0.3393, 0.6733, 0.0032], ["Ga", 0.345, 0.1713, 0.9999], ["Ga", 0.5064, 0.499, 0.9997], ["Ga", 0.6776, 0.8378, 0.9951], ["Ga", 0.4846, 0.9897, 0.0004], ["Ga", 0.6728, 0.3366, 0.0008], ["Ga", 0.8396, 0.665, 0.999], ["Ga", 0.8392, 0.1714, 0.996], ["N", 0.1696, 0.6652, 0.0146], ["N", 0.3358, 0.0081, 0.0172], ["N", 0.1745, 0.1721, 0.0121], ["N", 0.3409, 0.5057, 0.0133], ["N", 0.511, 0.836, 0.0126], ["N", 0.5057, 0.3361, 0.0152], ["N", 0.6734, 0.6713, 0.012], ["N", 0.8386, 0.0032, 0.0124], ["N", 0.6644, 0.1598, 0.011], ["N", 0.8362, 0.5021, 0.0161], ["N", 0.0128, 0.8354, 0.0115], ["N", 0.0037, 0.3296, 0.0142], ["Ga", 0.1666, 0.6663, 0.0567], ["Ga", 0.3339, 0.0015, 0.0575], ["Ga", 0.1698, 0.1692, 0.0558], ["Ga", 0.3346, 0.5002, 0.0558], ["Ga", 0.5028, 0.8344, 0.0556], ["Ga", 0.501, 0.3337, 0.0562], ["Ga", 0.6673, 0.6675, 0.0546], ["Ga", 0.8318, 0.0005, 0.0554], ["Ga", 0.6666, 0.1659, 0.0545], ["Ga", 0.8328, 0.5001, 0.0568], ["Ga", 0.0014, 0.8317, 0.0558], ["Ga", 0.0, 0.3315, 0.0557], ["N", 0.0, 0.5, 0.0696], ["N", 0.1667, 0.8333, 0.0696], ["N", 0.0, 0.0, 0.0696], ["N", 0.1667, 0.3333, 0.0696], ["N", 0.3333, 0.6667, 0.0696], ["N", 0.3333, 0.1667, 0.0696], ["N", 0.5, 0.5, 0.0696], ["N", 0.6667, 0.8333, 0.0696], ["N", 0.5, 0.0, 0.0696], ["N", 0.6667, 0.3333, 0.0696], ["N", 0.8333, 0.6667, 0.0696], ["N", 0.8333, 0.1667, 0.0696], ["Ga", 0.0, 0.5, 0.1117], ["Ga", 0.1667, 0.8333, 0.1117], ["Ga", 0.0, 0.0, 0.1117], ["Ga", 0.1667, 0.3333, 0.1117], ["Ga", 0.3333, 0.6667, 0.1117], ["Ga", 0.3333, 0.1667, 0.1117], ["Ga", 0.5, 0.5, 0.1117], ["Ga", 0.6667, 0.8333, 0.1117], ["Ga", 0.5, 0.0, 0.1117], ["Ga", 0.6667, 0.3333, 0.1117], ["Ga", 0.8333, 0.6667, 0.1117], ["Ga", 0.8333, 0.1667, 0.1117], ["N", 0.1667, 0.6667, 0.1255], ["N", 0.3333, 1.0, 0.1255], ["N", 0.1667, 0.1667, 0.1255], ["N", 0.3333, 0.5, 0.1255], ["N", 0.5, 0.8333, 0.1255], ["N", 0.5, 0.3333, 0.1255], ["N", 0.6667, 0.6667, 0.1255], ["N", 0.8333, 1.0, 0.1255], ["N", 0.6667, 0.1667, 0.1255], ["N", 0.8333, 0.5, 0.1255], ["N", 0.0, 0.8333, 0.1255], ["N", 1.0, 0.3333, 0.1255], ["Ga", 0.1667, 0.6667, 0.1676], ["Ga", 0.3333, 1.0, 0.1676], ["Ga", 0.1667, 0.1667, 0.1676], ["Ga", 0.3333, 0.5, 0.1676], ["Ga", 0.5, 0.8333, 0.1676], ["Ga", 0.5, 0.3333, 0.1676], ["Ga", 0.6667, 0.6667, 0.1676], ["Ga", 0.8333, 1.0, 0.1676], ["Ga", 0.6667, 0.1667, 0.1676], ["Ga", 0.8333, 0.5, 0.1676], ["Ga", 0.0, 0.8333, 0.1676], ["Ga", 1.0, 0.3333, 0.1676], ["N", 0.0, 0.5, 0.1814], ["N", 0.1667, 0.8333, 0.1814], ["N", 0.0, 0.0, 0.1814], ["N", 0.1667, 0.3333, 0.1814], ["N", 0.3333, 0.6667, 0.1814], ["N", 0.3333, 0.1667, 0.1814], ["N", 0.5, 0.5, 0.1814], ["N", 0.6667, 0.8333, 0.1814], ["N", 0.5, 0.0, 0.1814], ["N", 0.6667, 0.3333, 0.1814], ["N", 0.8333, 0.6667, 0.1814], ["N", 0.8333, 0.1667, 0.1814], ["Ga", 0.0, 0.5, 0.2235], ["Ga", 0.1667, 0.8333, 0.2235], ["Ga", 0.0, 0.0, 0.2235], ["Ga", 0.1667, 0.3333, 0.2235], ["Ga", 0.3333, 0.6667, 0.2235], ["Ga", 0.3333, 0.1667, 0.2235], ["Ga", 0.5, 0.5, 0.2235], ["Ga", 0.6667, 0.8333, 0.2235], ["Ga", 0.5, 0.0, 0.2235], ["Ga", 0.6667, 0.3333, 0.2235], ["Ga", 0.8333, 0.6667, 0.2235], ["Ga", 0.8333, 0.1667, 0.2235], ["N", 0.1667, 0.6667, 0.2373], ["N", 0.3333, 1.0, 0.2373], ["N", 0.1667, 0.1667, 0.2373], ["N", 0.3333, 0.5, 0.2373], ["N", 0.5, 0.8333, 0.2373], ["N", 0.5, 0.3333, 0.2373], ["N", 0.6667, 0.6667, 0.2373], ["N", 0.8333, 1.0, 0.2373], ["N", 0.6667, 0.1667, 0.2373], ["N", 0.8333, 0.5, 0.2373], ["N", 0.0, 0.8333, 0.2373], ["N", 1.0, 0.3333, 0.2373], ["H", 0.3333, 1.0, 0.2592], ["H", 0.1667, 0.1667, 0.2592], ["H", 0.3333, 0.5, 0.2592], ["H", 0.5, 0.8333, 0.2592], ["H", 0.6667, 0.6667, 0.2592], ["H", 0.6667, 0.1667, 0.2592], ["H", 0.8333, 0.5, 0.2592], ["H", 0.0, 0.8333, 0.2592], ["H", 1.0, 0.3333, 0.2592], ["Al", 0.8541, 0.5129, 0.9446], ["Al", 0.8898, 0.2985, 0.8601], ["O", 0.7711, 0.4231, 0.7976], ["O", 0.5501, 0.2376, 0.6947], ["O", 0.4289, 0.6208, 0.9345], ["O", 0.8214, 0.8998, 0.809], ["O", 0.5006, 0.2818, 0.7518], ["O", 0.7419, 0.3142, 0.7456], ["O", 0.706, 0.8558, 0.956], ["O", 0.1254, 0.779, 0.8595], ["Al", 0.4338, 0.3209, 0.8766], ["Al", 0.6867, 0.3164, 0.8977], ["O", 0.4374, 0.9181, 0.8451], ["Y", 0.0269, 0.3747, 0.9314], ["O", 0.3379, 0.5121, 0.7235], ["O", 0.3252, 0.9243, 0.7866], ["Al", 0.522, 0.3132, 0.9436], ["O", 0.0536, 0.3083, 0.8611], ["O", 0.6649, 0.3215, 0.6439], ["O", 0.5156, 0.9028, 0.9152], ["O", 0.3031, 0.1823, 0.6442], ["Al", 0.1267, 0.2323, 0.8858], ["O", 0.8444, 0.6566, 0.96], ["O", 0.178, 0.0736, 0.7808], ["O", 0.5388, 0.0303, 0.7379], ["O", 0.4829, 0.7706, 0.695], ["O", 0.0355, 0.4608, 0.775], ["Y", 0.1509, 0.0237, 0.676], ["O", 0.5876, 0.696, 0.8895], ["O", 0.9933, 0.1036, 0.9068], ["O", 0.3328, 0.8663, 0.9724], ["Al", 0.8804, 0.7333, 0.7306], ["O", 0.7577, 0.551, 0.7336], ["O", 0.6959, 0.0992, 0.6828], ["Y", 0.6665, 0.4692, 0.6821], ["O", 0.4942, 0.021, 0.6438], ["O", 0.8139, 0.6558, 0.6444], ["Al", 0.1826, 0.9404, 0.7987], ["O", 0.2255, 0.253, 0.6925], ["O", 0.5764, 0.9957, 0.7956], ["O", 0.733, 0.4843, 0.9128], ["O", 0.5573, 0.1971, 0.9204], ["Y", 0.0028, 0.584, 0.8105], ["O", 0.2041, 0.6281, 0.8273], ["O", 0.769, 0.9687, 0.877], ["O", 0.851, 0.1519, 0.6379], ["O", 0.6645, 0.8388, 0.6433], ["Y", 0.6414, 0.7164, 0.7843], ["O", 0.1968, 0.3701, 0.9598], ["O", 0.8136, 0.2585, 0.8958], ["Al", 0.7557, 0.0105, 0.6602], ["O", 0.216, 0.3892, 0.9054], ["O", 0.9675, 0.2116, 0.7994], ["O", 0.7807, 0.6738, 0.847], ["Al", 0.9054, 0.8293, 0.8295], ["O", 0.3237, 0.6748, 0.8786], ["Y", 0.9559, 0.4816, 0.7307], ["Y", 0.3457, 0.8374, 0.6708], ["O", 0.5234, 0.2138, 0.8117], ["Y", 0.9693, 0.0473, 0.7727], ["Al", 0.8225, 0.806, 0.6679], ["Al", 0.1134, 0.3564, 0.7836], ["O", 0.5562, 0.7164, 0.8285], ["O", 0.3784, 0.6864, 0.6439], ["Al", 0.4517, 0.9034, 0.7655], ["O", 0.2736, 0.0198, 0.8309], ["O", 0.0295, 0.7252, 0.7436], ["O", 0.5312, 0.7862, 0.7549], ["Al", 0.2953, 0.3292, 0.6584], ["Y", 0.6936, 0.952, 0.7225], ["O", 0.9419, 0.7921, 0.6939], ["Y", 0.2723, 0.4914, 0.8473], ["Y", 0.3688, 0.2905, 0.7865], ["O", 0.46, 0.486, 0.6488], ["O", 0.6895, 0.3714, 0.9623], ["O", 0.9759, 0.4822, 0.9653], ["Y", 0.9322, 0.6502, 0.8841], ["O", 0.2391, 0.9717, 0.8992], ["O", 0.9713, 0.9463, 0.6443], ["Al", 0.3977, 0.6839, 0.7282], ["Al", 0.4549, 0.7268, 0.9046], ["O", 0.8219, 0.8338, 0.7489], ["O", 0.8589, 0.1839, 0.9568], ["Y", 0.7763, 0.2055, 0.7836], ["Al", 0.6065, 0.6363, 0.8555], ["Al", 0.6004, 0.17, 0.6656], ["O", 0.4382, 0.3584, 0.9141], ["O", 0.9822, 0.54, 0.9155], ["Al", 0.6704, 0.4281, 0.764], ["O", 0.1562, 0.3393, 0.6428], ["O", 0.6553, 0.6679, 0.6834], ["Al", 0.9087, 0.9438, 0.8874], ["O", 0.1788, 0.8465, 0.6439], ["O", 0.8287, 0.0999, 0.7509], ["Y", 0.6496, 0.944, 0.8384], ["O", 0.4621, 0.4634, 0.8551], ["O", 0.8675, 0.7901, 0.9053], ["O", 0.0134, 0.7964, 0.8058], ["O", 0.0102, 0.9464, 0.8573], ["Al", 0.1866, 0.7958, 0.7245], ["O", 0.2521, 0.1937, 0.8702], ["O", 0.0238, 0.5091, 0.6386], ["O", 0.1516, 0.671, 0.6966], ["Al", 0.5684, 0.1979, 0.7307], ["Al", 0.2757, 0.7642, 0.8539], ["Y", 0.3804, 0.9912, 0.9295], ["Al", 0.1904, 0.9887, 0.8648], ["Al", 0.6828, 0.3263, 0.8314], ["O", 0.8803, 0.4545, 0.8504], ["Al", 0.4376, 0.0291, 0.8169], ["O", 0.2653, 0.4082, 0.8041], ["O", 0.3085, 0.767, 0.743], ["Y", 0.9675, 0.3362, 0.6664], ["Y", 0.001, 0.6571, 0.6644], ["Y", 0.6735, 0.664, 0.9315], ["O", 0.8287, 0.9564, 0.6868], ["Al", 0.3447, 0.4362, 0.9344], ["O", 0.5806, 0.5029, 0.7829], ["O", 0.7477, 0.1979, 0.8356], ["O", 0.0459, 0.3636, 0.7092], ["O", 0.1532, 0.2741, 0.7546], ["Al", 0.1917, 0.3481, 0.7201], ["O", 0.3871, 0.161, 0.9623], ["O", 0.5928, 0.3141, 0.866], ["O", 0.2596, 0.9451, 0.7023], ["Al", 0.5177, 0.6787, 0.6648], ["O", 0.8613, 0.4598, 0.6872], ["O", 0.4968, 0.4582, 0.9609], ["Y", 0.7416, 0.0344, 0.922]]}, "structure_after_r2scan": {"lattice_angstrom": [[9.567, 5.524, 0.0], [-9.567, 5.524, 0.0], [0.0, 0.0, 46.485]], "sites_fractional": [["Ga", 0.0013, 0.5022, 0.6002], ["Ga", 0.167, 0.836, 0.6039], ["Ga", 0.993, 0.9913, 0.6055], ["Ga", 0.1588, 0.3319, 0.603], ["Ga", 0.3341, 0.6664, 0.605], ["Ga", 0.3265, 0.1666, 0.6049], ["Ga", 0.4916, 0.496, 0.6059], ["Ga", 0.6616, 0.8333, 0.6025], ["Ga", 0.4967, 0.004, 0.6034], ["Ga", 0.6659, 0.3323, 0.6045], ["Ga", 0.827, 0.6639, 0.6043], ["Ga", 0.8327, 0.1642, 0.5999], ["N", 0.172, 0.6719, 0.5895], ["N", 0.3307, 0.0041, 0.59], ["N", 0.1579, 0.1621, 0.5905], ["N", 0.3302, 0.4987, 0.5902], ["N", 0.4974, 0.8368, 0.5899], ["N", 0.4968, 0.3333, 0.5915], ["N", 0.6583, 0.6627, 0.5912], ["N", 0.8309, 0.9943, 0.589], ["N", 0.6648, 0.1668, 0.5894], ["N", 0.8294, 0.4995, 0.5897], ["N", 0.9963, 0.828, 0.59], ["N", 0.997, 0.3329, 0.5879], ["Ga", 0.1688, 0.6686, 0.5478], ["Ga", 0.3328, 0.0008, 0.548], ["Ga", 0.165, 0.1654, 0.5484], ["Ga", 0.3333, 0.5003, 0.5482], ["Ga", 0.4993, 0.8339, 0.548], ["Ga", 0.4993, 0.3335, 0.5487], ["Ga", 0.6652, 0.6655, 0.5484], ["Ga", 0.8338, 0.9986, 0.5474], ["Ga", 0.6658, 0.1668, 0.5476], ["Ga", 0.8321, 0.5, 0.5478], ["Ga", 0.9997, 0.8327, 0.5482], ["Ga", 0.0004, 0.3334, 0.5467], ["N", 0.0, 0.5, 0.5339], ["N", 0.1667, 0.8333, 0.5339], ["N", 0.0, 0.0, 0.5339], ["N", 0.1667, 0.3333, 0.5339], ["N", 0.3333, 0.6667, 0.5339], ["N", 0.3333, 0.1667, 0.5339], ["N", 0.5, 0.5, 0.5339], ["N", 0.6667, 0.8333, 0.5339], ["N", 0.5, 0.0, 0.5339], ["N", 0.6667, 0.3333, 0.5339], ["N", 0.8333, 0.6667, 0.5339], ["N", 0.8333, 0.1667, 0.5339], ["Ga", 0.0, 0.5, 0.4918], ["Ga", 0.1667, 0.8333, 0.4918], ["Ga", 0.0, 0.0, 0.4918], ["Ga", 0.1667, 0.3333, 0.4918], ["Ga", 0.3333, 0.6667, 0.4918], ["Ga", 0.3333, 0.1667, 0.4918], ["Ga", 0.5, 0.5, 0.4918], ["Ga", 0.6667, 0.8333, 0.4918], ["Ga", 0.5, 0.0, 0.4918], ["Ga", 0.6667, 0.3333, 0.4918], ["Ga", 0.8333, 0.6667, 0.4918], ["Ga", 0.8333, 0.1667, 0.4918], ["N", 0.1667, 0.6667, 0.4781], ["N", 0.3333, 1.0, 0.4781], ["N", 0.1667, 0.1667, 0.4781], ["N", 0.3333, 0.5, 0.4781], ["N", 0.5, 0.8333, 0.4781], ["N", 0.5, 0.3333, 0.4781], ["N", 0.6667, 0.6667, 0.4781], ["N", 0.8333, 1.0, 0.4781], ["N", 0.6667, 0.1667, 0.4781], ["N", 0.8333, 0.5, 0.4781], ["N", 0.0, 0.8333, 0.4781], ["N", 1.0, 0.3333, 0.4781], ["Ga", 0.1667, 0.6667, 0.436], ["Ga", 0.3333, 1.0, 0.436], ["Ga", 0.1667, 0.1667, 0.436], ["Ga", 0.3333, 0.5, 0.436], ["Ga", 0.5, 0.8333, 0.436], ["Ga", 0.5, 0.3333, 0.436], ["Ga", 0.6667, 0.6667, 0.436], ["Ga", 0.8333, 1.0, 0.436], ["Ga", 0.6667, 0.1667, 0.436], ["Ga", 0.8333, 0.5, 0.436], ["Ga", 0.0, 0.8333, 0.436], ["Ga", 1.0, 0.3333, 0.436], ["N", 0.0, 0.5, 0.4222], ["N", 0.1667, 0.8333, 0.4222], ["N", 0.0, 0.0, 0.4222], ["N", 0.1667, 0.3333, 0.4222], ["N", 0.3333, 0.6667, 0.4222], ["N", 0.3333, 0.1667, 0.4222], ["N", 0.5, 0.5, 0.4222], ["N", 0.6667, 0.8333, 0.4222], ["N", 0.5, 0.0, 0.4222], ["N", 0.6667, 0.3333, 0.4222], ["N", 0.8333, 0.6667, 0.4222], ["N", 0.8333, 0.1667, 0.4222], ["Ga", 0.0, 0.5, 0.3801], ["Ga", 0.1667, 0.8333, 0.3801], ["Ga", 0.0, 0.0, 0.3801], ["Ga", 0.1667, 0.3333, 0.3801], ["Ga", 0.3333, 0.6667, 0.3801], ["Ga", 0.3333, 0.1667, 0.3801], ["Ga", 0.5, 0.5, 0.3801], ["Ga", 0.6667, 0.8333, 0.3801], ["Ga", 0.5, 0.0, 0.3801], ["Ga", 0.6667, 0.3333, 0.3801], ["Ga", 0.8333, 0.6667, 0.3801], ["Ga", 0.8333, 0.1667, 0.3801], ["N", 0.1667, 0.6667, 0.3663], ["N", 0.3333, 1.0, 0.3663], ["N", 0.1667, 0.1667, 0.3663], ["N", 0.3333, 0.5, 0.3663], ["N", 0.5, 0.8333, 0.3663], ["N", 0.5, 0.3333, 0.3663], ["N", 0.6667, 0.6667, 0.3663], ["N", 0.8333, 1.0, 0.3663], ["N", 0.6667, 0.1667, 0.3663], ["N", 0.8333, 0.5, 0.3663], ["N", 0.0, 0.8333, 0.3663], ["N", 1.0, 0.3333, 0.3663], ["H", 0.3333, 1.0, 0.3444], ["H", 0.1667, 0.1667, 0.3444], ["H", 0.3333, 0.5, 0.3444], ["H", 0.5, 0.8333, 0.3444], ["H", 0.6667, 0.6667, 0.3444], ["H", 0.6667, 0.1667, 0.3444], ["H", 0.8333, 0.5, 0.3444], ["H", 0.0, 0.8333, 0.3444], ["H", 1.0, 0.3333, 0.3444], ["Ga", 0.9982, 0.496, 0.0028], ["Ga", 0.1889, 0.8382, 0.0005], ["Ga", 0.0055, 0.0022, 0.0053], ["Ga", 0.1716, 0.3399, 0.9982], ["Ga", 0.3385, 0.6741, 0.0015], ["Ga", 0.3433, 0.1701, 0.0], ["Ga", 0.5041, 0.4978, 0.9993], ["Ga", 0.6759, 0.8375, 0.9954], ["Ga", 0.4837, 0.9889, 0.0005], ["Ga", 0.6711, 0.3358, 0.0007], ["Ga", 0.8378, 0.664, 0.9989], ["Ga", 0.8376, 0.1708, 0.9958], ["N", 0.169, 0.6643, 0.0145], ["N", 0.3348, 0.0071, 0.0173], ["N", 0.1734, 0.1717, 0.0123], ["N", 0.3396, 0.5063, 0.0129], ["N", 0.5093, 0.8351, 0.0128], ["N", 0.5045, 0.3356, 0.0152], ["N", 0.6717, 0.6702, 0.012], ["N", 0.8379, 0.003, 0.0125], ["N", 0.6635, 0.1597, 0.0112], ["N", 0.8351, 0.5013, 0.016], ["N", 0.0113, 0.835, 0.0115], ["N", 0.0024, 0.3293, 0.014], ["Ga", 0.1666, 0.666, 0.0564], ["Ga", 0.3338, 0.0015, 0.0575], ["Ga", 0.1694, 0.1691, 0.0556], ["Ga", 0.3344, 0.5007, 0.0553], ["Ga", 0.5022, 0.8338, 0.0555], ["Ga", 0.5009, 0.3338, 0.0561], ["Ga", 0.6669, 0.6672, 0.0544], ["Ga", 0.8317, 0.0006, 0.0552], ["Ga", 0.6663, 0.1657, 0.0544], ["Ga", 0.8327, 0.5, 0.0566], ["Ga", 0.0013, 0.8317, 0.0555], ["Ga", 0.9999, 0.3316, 0.0554], ["N", 0.0, 0.5, 0.0696], ["N", 0.1667, 0.8333, 0.0696], ["N", 0.0, 0.0, 0.0696], ["N", 0.1667, 0.3333, 0.0696], ["N", 0.3333, 0.6667, 0.0696], ["N", 0.3333, 0.1667, 0.0696], ["N", 0.5, 0.5, 0.0696], ["N", 0.6667, 0.8333, 0.0696], ["N", 0.5, 0.0, 0.0696], ["N", 0.6667, 0.3333, 0.0696], ["N", 0.8333, 0.6667, 0.0696], ["N", 0.8333, 0.1667, 0.0696], ["Ga", 0.0, 0.5, 0.1117], ["Ga", 0.1667, 0.8333, 0.1117], ["Ga", 0.0, 0.0, 0.1117], ["Ga", 0.1667, 0.3333, 0.1117], ["Ga", 0.3333, 0.6667, 0.1117], ["Ga", 0.3333, 0.1667, 0.1117], ["Ga", 0.5, 0.5, 0.1117], ["Ga", 0.6667, 0.8333, 0.1117], ["Ga", 0.5, 0.0, 0.1117], ["Ga", 0.6667, 0.3333, 0.1117], ["Ga", 0.8333, 0.6667, 0.1117], ["Ga", 0.8333, 0.1667, 0.1117], ["N", 0.1667, 0.6667, 0.1255], ["N", 0.3333, 1.0, 0.1255], ["N", 0.1667, 0.1667, 0.1255], ["N", 0.3333, 0.5, 0.1255], ["N", 0.5, 0.8333, 0.1255], ["N", 0.5, 0.3333, 0.1255], ["N", 0.6667, 0.6667, 0.1255], ["N", 0.8333, 1.0, 0.1255], ["N", 0.6667, 0.1667, 0.1255], ["N", 0.8333, 0.5, 0.1255], ["N", 0.0, 0.8333, 0.1255], ["N", 1.0, 0.3333, 0.1255], ["Ga", 0.1667, 0.6667, 0.1676], ["Ga", 0.3333, 1.0, 0.1676], ["Ga", 0.1667, 0.1667, 0.1676], ["Ga", 0.3333, 0.5, 0.1676], ["Ga", 0.5, 0.8333, 0.1676], ["Ga", 0.5, 0.3333, 0.1676], ["Ga", 0.6667, 0.6667, 0.1676], ["Ga", 0.8333, 1.0, 0.1676], ["Ga", 0.6667, 0.1667, 0.1676], ["Ga", 0.8333, 0.5, 0.1676], ["Ga", 0.0, 0.8333, 0.1676], ["Ga", 1.0, 0.3333, 0.1676], ["N", 0.0, 0.5, 0.1814], ["N", 0.1667, 0.8333, 0.1814], ["N", 0.0, 0.0, 0.1814], ["N", 0.1667, 0.3333, 0.1814], ["N", 0.3333, 0.6667, 0.1814], ["N", 0.3333, 0.1667, 0.1814], ["N", 0.5, 0.5, 0.1814], ["N", 0.6667, 0.8333, 0.1814], ["N", 0.5, 0.0, 0.1814], ["N", 0.6667, 0.3333, 0.1814], ["N", 0.8333, 0.6667, 0.1814], ["N", 0.8333, 0.1667, 0.1814], ["Ga", 0.0, 0.5, 0.2235], ["Ga", 0.1667, 0.8333, 0.2235], ["Ga", 0.0, 0.0, 0.2235], ["Ga", 0.1667, 0.3333, 0.2235], ["Ga", 0.3333, 0.6667, 0.2235], ["Ga", 0.3333, 0.1667, 0.2235], ["Ga", 0.5, 0.5, 0.2235], ["Ga", 0.6667, 0.8333, 0.2235], ["Ga", 0.5, 0.0, 0.2235], ["Ga", 0.6667, 0.3333, 0.2235], ["Ga", 0.8333, 0.6667, 0.2235], ["Ga", 0.8333, 0.1667, 0.2235], ["N", 0.1667, 0.6667, 0.2373], ["N", 0.3333, 1.0, 0.2373], ["N", 0.1667, 0.1667, 0.2373], ["N", 0.3333, 0.5, 0.2373], ["N", 0.5, 0.8333, 0.2373], ["N", 0.5, 0.3333, 0.2373], ["N", 0.6667, 0.6667, 0.2373], ["N", 0.8333, 1.0, 0.2373], ["N", 0.6667, 0.1667, 0.2373], ["N", 0.8333, 0.5, 0.2373], ["N", 0.0, 0.8333, 0.2373], ["N", 1.0, 0.3333, 0.2373], ["H", 0.3333, 1.0, 0.2592], ["H", 0.1667, 0.1667, 0.2592], ["H", 0.3333, 0.5, 0.2592], ["H", 0.5, 0.8333, 0.2592], ["H", 0.6667, 0.6667, 0.2592], ["H", 0.6667, 0.1667, 0.2592], ["H", 0.8333, 0.5, 0.2592], ["H", 0.0, 0.8333, 0.2592], ["H", 1.0, 0.3333, 0.2592], ["Al", 0.8483, 0.5093, 0.9443], ["Al", 0.8809, 0.2963, 0.8598], ["O", 0.7602, 0.4181, 0.7974], ["O", 0.5464, 0.2356, 0.6945], ["O", 0.4178, 0.6166, 0.9354], ["O", 0.811, 0.8944, 0.8093], ["O", 0.4902, 0.2752, 0.7516], ["O", 0.7318, 0.3086, 0.7456], ["O", 0.7007, 0.854, 0.9563], ["O", 0.1197, 0.7796, 0.861], ["Al", 0.4238, 0.3162, 0.8764], ["Al", 0.6782, 0.3126, 0.8973], ["O", 0.4283, 0.9144, 0.8452], ["Y", 0.0205, 0.3712, 0.9306], ["O", 0.3339, 0.5084, 0.7234], ["O", 0.3154, 0.9171, 0.7866], ["Al", 0.5168, 0.3104, 0.9433], ["O", 0.0447, 0.3068, 0.8611], ["O", 0.6632, 0.3209, 0.644], ["O", 0.5076, 0.8986, 0.9157], ["O", 0.3013, 0.1819, 0.6442], ["Al", 0.1184, 0.2298, 0.8852], ["O", 0.8396, 0.653, 0.96], ["O", 0.1683, 0.0661, 0.7803], ["O", 0.5303, 0.0251, 0.7379], ["O", 0.4783, 0.7664, 0.6952], ["O", 0.0244, 0.4528, 0.7753], ["Y", 0.1491, 0.0227, 0.6761], ["O", 0.5781, 0.691, 0.8903], ["O", 0.9858, 0.1022, 0.9066], ["O", 0.3312, 0.8641, 0.9725], ["Al", 0.8729, 0.728, 0.7308], ["O", 0.7486, 0.5458, 0.7334], ["O", 0.6832, 0.0891, 0.6833], ["Y", 0.6642, 0.4679, 0.6827], ["O", 0.4901, 0.0215, 0.6433], ["O", 0.8124, 0.6565, 0.6443], ["Al", 0.1729, 0.934, 0.7985], ["O", 0.2202, 0.2511, 0.6925], ["O", 0.5672, 0.9917, 0.7956], ["O", 0.7243, 0.4797, 0.913], ["O", 0.5523, 0.193, 0.9205], ["Y", 0.992, 0.5776, 0.8101], ["O", 0.1925, 0.624, 0.828], ["O", 0.7593, 0.9636, 0.8772], ["O", 0.8465, 0.1542, 0.6389], ["O", 0.6636, 0.8388, 0.6435], ["Y", 0.6319, 0.7103, 0.7845], ["O", 0.1898, 0.364, 0.9596], ["O", 0.8051, 0.2553, 0.8955], ["Al", 0.7532, 0.0102, 0.6608], ["O", 0.2095, 0.3861, 0.905], ["O", 0.9591, 0.2059, 0.7998], ["O", 0.7705, 0.6705, 0.8475], ["Al", 0.8955, 0.8249, 0.8298], ["O", 0.3161, 0.6724, 0.879], ["Y", 0.9464, 0.4753, 0.7312], ["Y", 0.3458, 0.8391, 0.6715], ["O", 0.512, 0.2086, 0.8117], ["Y", 0.96, 0.0408, 0.7734], ["Al", 0.8194, 0.8053, 0.6681], ["Al", 0.1044, 0.3505, 0.7839], ["O", 0.5457, 0.7118, 0.8289], ["O", 0.3772, 0.6875, 0.6439], ["Al", 0.4433, 0.8985, 0.7655], ["O", 0.2634, 0.0145, 0.8306], ["O", 0.0215, 0.7174, 0.7434], ["O", 0.5239, 0.7819, 0.7551], ["Al", 0.2933, 0.3279, 0.6587], ["Y", 0.6872, 0.9466, 0.7228], ["O", 0.9365, 0.7887, 0.6943], ["Y", 0.2653, 0.4892, 0.8472], ["Y", 0.3583, 0.2841, 0.7865], ["O", 0.4574, 0.4854, 0.6487], ["O", 0.6843, 0.3675, 0.9622], ["O", 0.9727, 0.4813, 0.965], ["Y", 0.9229, 0.6465, 0.8838], ["O", 0.2364, 0.9779, 0.8992], ["O", 0.9697, 0.9465, 0.6444], ["Al", 0.3916, 0.6799, 0.7282], ["Al", 0.4456, 0.7223, 0.9052], ["O", 0.814, 0.8277, 0.7492], ["O", 0.8522, 0.1816, 0.9567], ["Y", 0.7686, 0.2005, 0.7835], ["Al", 0.5966, 0.6333, 0.856], ["Al", 0.5973, 0.1686, 0.6654], ["O", 0.4293, 0.3524, 0.9141], ["O", 0.9744, 0.5357, 0.915], ["Al", 0.6596, 0.4219, 0.7639], ["O", 0.1559, 0.3392, 0.6426], ["O", 0.6524, 0.6667, 0.6835], ["Al", 0.9004, 0.941, 0.8877], ["O", 0.1784, 0.8464, 0.644], ["O", 0.8211, 0.0945, 0.7511], ["Y", 0.6408, 0.9398, 0.8381], ["O", 0.454, 0.4607, 0.8555], ["O", 0.8603, 0.788, 0.9058], ["O", 0.0035, 0.7908, 0.8063], ["O", 0.0009, 0.9424, 0.8576], ["Al", 0.1793, 0.7901, 0.7243], ["O", 0.2428, 0.1919, 0.8693], ["O", 0.0225, 0.5108, 0.6386], ["O", 0.1506, 0.6694, 0.696], ["Al", 0.5588, 0.192, 0.7306], ["Al", 0.267, 0.7609, 0.8543], ["Y", 0.3732, 0.9877, 0.9294], ["Al", 0.1815, 0.9837, 0.8647], ["Al", 0.6709, 0.3208, 0.831], ["O", 0.8707, 0.4518, 0.8505], ["Al", 0.4277, 0.0241, 0.8168], ["O", 0.2562, 0.4035, 0.8045], ["O", 0.3014, 0.762, 0.7428], ["Y", 0.9722, 0.3409, 0.6666], ["Y", 0.9991, 0.6574, 0.6646], ["Y", 0.6682, 0.6625, 0.9318], ["O", 0.8266, 0.9558, 0.6871], ["Al", 0.3376, 0.4319, 0.9342], ["O", 0.5698, 0.4967, 0.7827], ["O", 0.7382, 0.1947, 0.8355], ["O", 0.0417, 0.3619, 0.7099], ["O", 0.147, 0.2703, 0.755], ["Al", 0.1866, 0.345, 0.7206], ["O", 0.3832, 0.1588, 0.9625], ["O", 0.5826, 0.3091, 0.8659], ["O", 0.2528, 0.9415, 0.7028], ["Al", 0.515, 0.6778, 0.665], ["O", 0.8598, 0.459, 0.6871], ["O", 0.4931, 0.4563, 0.9607], ["Y", 0.7328, 0.0335, 0.9215]]}, "definitions": "The barrier for holes is the channel's valence edge less the insulator's, and that for electrons is the insulator's conduction edge less the channel's. By our own rule, the glass's valence edge passes over one filled level for every 20 anions, which in oxides usually puts it 0.2 to 0.7 eV under the highest, and with nitrogen can put it further. Its conduction edge passes over up to as many empty levels that are spread over fewer than ten atoms.", "run_times": ["r²SCAN and HSE06 on the channel's crystal (4 atoms): 11 s on 16 vCPUs (Intel Xeon).", "melt, quench and vibrations of the glass with PET-MAD, 6 runs (110 atoms): 780 to 2,327 s each on 4 vCPUs (AMD EPYC, Intel Xeon).", "r²SCAN relaxation of the glass in the DFT code, 6 runs (110 atoms): 88 to 298 s each on 16 vCPUs (AMD EPYC, Intel Xeon).", "levels of the glass in the DFT code, once with HSE06 and twice with dielectric-dependent PBE0, 6 runs (110 atoms): 151 to 569 s each on 16 vCPUs (AMD EPYC).", "melt and quench of the insulator on the channel with PET-MAD, 10 runs (297 atoms): 624 to 1,749 s each on 16 vCPUs (AMD EPYC, Intel Xeon).", "r²SCAN relaxation of the stack in the DFT code, 10 runs (387 atoms): 371 to 1,001 s each on 16 vCPUs (AMD EPYC, Intel Xeon)."]}